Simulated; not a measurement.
{"formula": "CoNi3Si4", "space_group": "P2_1/m", "property": "dilute substitutional solute", "of": {"solute": "Ga"}, "method": {"name": "r²SCAN supercell, relaxed in a fixed cell and corrected for its strain", "program": "dft", "known_error": "In pure non-magnetic metals, plain r²SCAN missed 22 measured heats of solution by 0.13 eV on average and up to 0.5, 32 changes of volume by 0.6 Å³ and up to 3.8, with transition metals' the worst, and 18 bindings with a vacancy by 0.07 eV and up to 0.2, and all three heats at saturation were 0.3 to 0.7 eV too high; no compound was checked."}, "notes": ["One atom of Ga took the place of one of Si or Ni or Co in a supercell of 96 atoms that repeats every 10.2 Å, and the atoms were relaxed in the fixed cell. Each of eight unlike sites was calculated.", "No site between the atoms was calculated. Each relaxation kept its starting symmetry, so a lower form with less would have been missed. Zero-point motion and the entropy of vibrations are left out.", "An element's sites are numbered in the order in which the structure lists them.", "The remaining notes are on the crystal's structure and ground state.", "r²SCAN puts the magnetic metals Cr, Fe and Co too low in energy beside many of their compounds, so one that has been made can seem unstable, most of all where that element is among its competing phases."], "structure": {"cell": {"a": 5.123, "b": 3.259, "c": 11.304, "beta": 90.16}, "sites": [["Co", "2e", 0.0051, 0.25, 0.1546], ["Ni", "2e", 0.0079, 0.25, 0.654], ["Ni", "2e", 0.506, 0.25, 0.0947], ["Ni", "2e", 0.507, 0.25, 0.5963], ["Si", "2e", 0.1712, 0.25, 0.9612], ["Si", "2e", 0.1805, 0.25, 0.4609], ["Si", "2e", 0.6812, 0.25, 0.2866], ["Si", "2e", 0.691, 0.25, 0.7926]], "relaxed_in": "r²SCAN", "starting_structure": "an ordered model of a disordered alloy, made by putting other elements into a structure from the Materials Project or the Crystallography Open Database and relaxing it with the learned potential PET-OMat"}, "values": {"replaces": "Si", "site": ["Si", "2e", 0.1805, 0.25, 0.4609], "heat_of_solution_from_its_element_eV": -0.01, "chemical_potential_of_the_replaced_atom_for_that_heat_from_its_element_eV": -0.31, "heat_of_solution_at_saturation_eV": 0.28, "change_of_volume_Å3_per_solute_atom": 2.4}, "ground_state": {"method": "r²SCAN", "program": "dft", "energy_above_hull_meV_per_atom": 9, "magnetic_order": "none"}, "notes_on_the_results": {"notes": ["Its heat of solution on Si2 is −0.01 eV, counted from α-Ga (space group Cmce). That is for the growth of the host that favours the solute most, with a chemical potential, counted from the element at 0 K, of −0.31 eV for Si, in equilibrium with solid CoSi from the Materials Project and solid Ni₂Si from the Materials Project. It would be 0.08 eV on Si3, 0.09 eV on Si4, 0.31 eV on Si1, 1.63 eV on Ni2, 1.76 eV on Co, 1.77 eV on Ni3 and 1.79 eV on Ni1, in the growth that favours each. At saturation the heat on Si2 is 0.28 eV, with chemical potentials, counted from the elements at 0 K, of −0.29 eV for Ga and −0.31 eV for Si, in equilibrium with solid CoSi from the Materials Project, solid Ni₆Ga₈Si (structure by analogy) and solid Ni₂Si from the Materials Project. That heat depends on how stable solid Ni₆Ga₈Si really is, for which only a predicted structure was used. The higher that is, the less dissolves.", "Relaxing moves the nearest atoms: 6 Ni by 0.08 Å outwards on average; 2 Si by under 0.01 Å on average. By the cell's stress and the host's bulk modulus, each atom of Ga would swell the crystal by 2.4 Å³, or 20% of a mean atom's volume. No moment was put on the solute."]}, "run_times": {"this_property": ["Choice of a supercell: 2 s on 16 vCPUs (Intel Xeon).", "r²SCAN single point, 19 runs: from 29 s (16 atoms, 864 k-points) to 8.8 min (96 atoms, 144 k-points) on 16 vCPUs (AMD EPYC), summing to 96 min.", "r²SCAN relaxation in a fixed cell, 16 runs (96 atoms, 3×3×3 k-mesh): from 2.0 min (4 steps) to 4.1 min (6 steps) on 16 vCPUs (AMD EPYC), summing to 48 min.", "Together these used 38 vCPU-hours.", "Its runs, timed or not, include those on the perfect crystal, but not any shared ones behind its elements' energies and its competing phases."]}}